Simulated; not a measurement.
{"formula": "Ca3PaN4", "space_group": "P2/c", "property": "band gap", "method": {"name": "HSE06, without phonons or spin–orbit coupling", "program": "The DFT code, with its own PAW data", "known_error": "We have no test on such magnets, and in our tests on 44 magnetic insulators of 3d metals HSE06 missed the measured gap by 0.7 eV on average."}, "notes": ["HSE06 with spin–orbit coupling isn't set up here for magnets.", "Spin–orbit coupling, which is left out, may change this gap.", "The remaining notes are on the crystal's structure and ground state.", "Few compounds of Pa have been made, so a missing competing phase is likelier than usual.", "DFT can miss strong correlation in the 5f bands of protactinium, so the real states at the Fermi level may be quite different."], "caution": "The crystal's structure or ground state is in some doubt; see the notes after the results.", "structure": {"cell": {"a": 6.119, "b": 6.944, "c": 6.129, "beta": 111.01}, "sites": [["Ca", "2e", 0, 0.121, 0.25], ["Ca", "2e", 0, 0.6263, 0.25], ["Ca", "2f", 0.5, 0.8752, 0.25], ["Pa", "2f", 0.5, 0.3688, 0.25], ["N", "4g", 0.2614, 0.1465, 0.0284], ["N", "4g", 0.2849, 0.3961, 0.5029]], "relaxed_in": "r²SCAN", "starting_structure": "a calculated one from the Alexandria database"}, "values": {"band_gap_eV": 0.53, "gap_type": null, "least_direct_gap_eV": null, "band_gap_with_spin_orbit_eV": null, "sizes_of_the_largest_moments_within_atomic_spheres_μB": {"N": 0.43, "Pa": 0.1}}, "ground_state": {"method": "r²SCAN", "program": "dft", "energy_above_hull_meV_per_atom": 74, "band_gap_eV": 0.0, "band_gap_with_spin_orbit_eV": 0.0, "magnetic_order": "ferromagnetic"}, "notes_on_the_results": {"notes": ["By itself the majority spin has a gap of 3.22 eV, and the minority spin one of 0.53.", "The band edges were sought over the whole zone, but the least direct gap wasn't.", "HSE06's state is the lowest that the DFT code found in a search among other orbitals, spin states and valences, in the ground state's cell and magnetic order.", "It lies 7.0 meV per atom below the state that HSE06 reaches without a search, which over the whole zone has no gap, or one under 0.05 eV.", "Atoms of N whose moments are alike in size in r²SCAN, at about 0.21 μB, have from 0.08 to 0.43 μB in it.", "Its electrons have less symmetry than the structure, which wasn't relaxed in that state.", "A distortion would probably widen the gap.", "The search can miss a lower state, and doesn't try orders of the charges or orbitals that need a larger cell.", "The gap is from a k-mesh of 72 points, and changes by under 1% on one of 192.", "The structure was relaxed as a metal's, since r²SCAN leaves it no gap.", "The remaining notes are on the crystal's structure and ground state.", "DFT often gives a metal weak moments that the real one lacks, so this one's may not be real.", "Spin–orbit coupling takes the ground state's density of states at the Fermi level from 0.48 to 0.38 per eV per atom."]}, "run_times": {"this_property": ["HSE06 single point (16 atoms, 72 k-points, spin-polarised): 3.4 min on 16 vCPUs (Intel Xeon).", "HSE06 search for a lower state of the electrons (16 atoms, 72 k-points, spin-polarised): 28 min on 16 vCPUs (Intel Xeon).", "HSE06 single point with a search for the band edges (16 atoms, 72 k-points, spin-polarised): 7.7 min on 16 vCPUs (Intel Xeon).", "HSE06 single point with a search for the band edges, on a denser k-mesh (16 atoms, 192 k-points, spin-polarised): 13 min on 16 vCPUs (Intel Xeon).", "HSE06 single point, repeated for the band edges of the state without a search (16 atoms, 72 k-points, spin-polarised): 2.5 min on 16 vCPUs (Intel Xeon).", "HSE06 single point for the band edges of the state without a search (16 atoms, 72 k-points, spin-polarised): 2.9 min on 16 vCPUs (Intel Xeon).", "Together these used 15 vCPU-hours."]}}